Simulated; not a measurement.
{"formula": "ZnAl10O16", "space_group": "R3m", "property": "point defect", "of": {"defect": "Al on Zn's site"}, "method": {"name": "HSE06 supercell at one k-point, with the atoms held where r²SCAN left them after a search in PBEsol, and corrected for its size", "program": "VASP 6.6.1, with our DFT code for the band gap and the permittivities, and pydefect 0.10.1 for the correction"}, "notes": ["Charges from +1 to −1 were calculated, in a supercell of 81 atoms whose images lie 9.6 Å apart. There, at one mean-value k-point, away from Γ, VASP relaxed eleven defect structures with PBEsol, and then, with r²SCAN, the best at each charge that the defect held. A relaxation stops, often at its first step in the second functional, once it is predicted to gain under 4 meV more in the first or 8 meV in the second, and that gain is counted. One that runs out of steps may have up to 50 meV left. The size correction (after Kumagai and Oba) uses a static permittivity of 8.4 to 8.6 by axis.", "But for a few atoms, the crystal's cell is nearly 2 copies of a smaller one. The smaller cell's bands and phonon branches are folded into this one's zone, so a gap may be direct, or a state or mode lie at Γ, only by that folding.", "Only the nearest neighbours are listed, so longer bonds may be left out.", "The remaining notes are on the crystal's structure and ground state.", "The gap in r²SCAN is typically 20 to 30% too narrow, by our tests."], "caution": "Some of these results are doubtful; see the notes after them.", "values": {"host_band_gap_eV": 6.41, "stable_charges": [1, 0], "transition_levels": [{"charges": "+1/0", "above_valence_band_eV": 6.33, "below_conduction_band_eV": 0.08, "kind": "shallow donor"}]}, "structure": {"cell": {"a": 5.656, "c": 27.116}, "sites": [["Zn", "3a", 0, 0, 0.0002], ["Al", "3a", 0, 0, 0.1185], ["Al", "3a", 0, 0, 0.3118], ["Al", "3a", 0, 0, 0.5001], ["Al", "3a", 0, 0, 0.6213], ["Al", "9b", 0.1615, 0.8385, 0.8895], ["Al", "9b", 0.1686, 0.8314, 0.3968], ["O", "3a", 0, 0, 0.1874], ["O", "3a", 0, 0, 0.4344], ["O", "3a", 0, 0, 0.6878], ["O", "3a", 0, 0, 0.9273], ["O", "9b", 0.1542, 0.8458, 0.2676], ["O", "9b", 0.165, 0.835, 0.7629], ["O", "9b", 0.166, 0.834, 0.5237], ["O", "9b", 0.1875, 0.8125, 0.0217]], "relaxed_in": "r²SCAN", "starting_structure": "a calculated one from the Materials Project"}, "ground_state": {"method": "r²SCAN", "program": "our DFT code", "energy_above_hull_meV_per_atom": 29, "magnetic_order": "none"}, "notes_on_the_results": {"notes": ["VASP then ran HSE06 on two of the defect's structures and on the perfect cell, with the atoms held. Those are the states that were stable in r²SCAN or might become so, and the hybrid hasn't tested any other charge. The valence-band top is the perfect cell's highest level, moved by r²SCAN's step from its k-point to the true top, and the gap of 6.4 eV is HSE06's by our DFT code.", "As the Fermi level rises through the gap, the defect's charge goes from +1 to 0. (+1/0) is shallow: no deeper state of its electron was found, and a hydrogen-like model with a calculated band mass of 0.41 free-electron masses binds it by roughly 0.077 eV. No negative state was found to be stable in the gap.", "Counting from the valence-band top, the study from r²SCAN's energies, in the same gap, has (+1/0) shallow, about 0.077 eV from the conduction-band bottom by a hydrogen-like model.", "At a charge of +1, it has 4 O at 1.79 to 1.82 Å, where Zn had 4 O at 1.93 to 1.98 Å.", "In HSE06 some of the charge is in a band at a charge of 0, so that state is left out.", "These further numbers aren't settled. A state at a charge of 0 isn't counted, since some of the charge is in a band. If it is counted, then by HSE06's own states, at +1 and 0, (+1/0) lies 0.31 eV inside the conduction band. The energy of so spread an electron depends on the cell. At its one k-point, the perfect crystal's lowest empty level lies 0.76 eV above the conduction-band bottom, and the electron gains up to 0.17 eV by exchange with itself.", "A shallow level's depth isn't the hybrid's own, since the model takes its mass and permittivity from the study in r²SCAN. HSE06 often makes so wide a gap too narrow, by a few tenths of an eV or, in the widest, by over 2 eV, so levels may lie further from one edge or both than is given, and one just inside the true gap may be missed."], "on_the_method": {"known_error": "This sort of defect wasn't checked systematically, but donors' levels deeper than 0.1 eV were 0.3 eV from measured ones on average, and anion vacancies' 0.5 eV."}}, "run_times": {"this_property": ["Our DFT code, r²SCAN single point (27 atoms, 32 k-points): 10 s on 4 vCPUs (Intel Xeon Platinum 8488C).", "Our DFT code, HSE06 single point with band energies (27 atoms, 25 k-points, bands at 1 k-point): 41 s on 16 vCPUs (AMD EPYC).", "Our DFT code, r²SCAN single point with band energies (27 atoms, 108 k-points, bands at 4 k-points): 18 s on 4 vCPUs (AMD EPYC).", "Our DFT code, r²SCAN DFPT Γ-point phonons, permittivity and Born charges with their ground state (27 atoms, 32 k-points, further k-points of its own for the field's response): 43 s on 16 vCPUs (AMD EPYC).", "pydefect, finite-size charge corrections, 11 runs: 1 to 2 s each on 4 vCPUs (AMD EPYC), summing to 21 s.", "Its runs, timed or not, include those on the perfect crystal, and the semilocal search for the defect's structures."]}}